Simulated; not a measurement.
{"formula": "Zn3BeTe4", "space_group": "I-42m", "property": "piezoelectric response", "method": {"name": "r²SCAN+rVV10, from the Berry phases and stresses of strained cells, the Born charges and the vibrations at Γ, at 0 K, with the response to a field in r²SCAN", "program": "dft", "known_error": "In our tests of r²SCAN on three crystals like wurtzite, d₃₃ was 2 to 20% from the measured one, and a soft crystal's coefficients, or those whose electrons' and atoms' parts largely cancel, can be much further off."}, "notes": ["The coefficients are the independent ones of one domain, in Voigt's notation, with x along a and y in the plane of a and b. e is for a held strain, and d for a free crystal. Both change sign in the inverted crystal.", "The values leave out spin–orbit coupling.", "The remaining notes are on the crystal's structure and ground state.", "The gap in r²SCAN+rVV10 is typically 20 to 30% too narrow, by our tests.", "With spin–orbit coupling a gap in r²SCAN+rVV10 is usually too narrow, so it needn't be nearer the real one than the gap without."], "caution": "Some of these results are doubtful; see the notes after them.", "structure": {"cell": {"a": 5.972, "c": 11.918}, "sites": [["Zn", "2a", 0, 0, 0], ["Zn", "4d", 0, 0.5, 0.25], ["Be", "2b", 0, 0, 0.5], ["Te", "8i", 0.2368, 0.2368, 0.3802]], "relaxed_in": "r²SCAN+rVV10", "starting_structure": "a calculated one from the Alexandria database"}, "values": {"largest_longitudinal_e_C_per_m2": 0.09, "largest_longitudinal_d_pC_per_N": 1.1, "largest_shear_d_pC_per_N": 2.2, "size_of_hydrostatic_d_pC_per_N": 0.0, "largest_longitudinal_g_mV_m_per_N": 12.9, "largest_thickness_coupling_k2_percent": 0.1, "largest_shear_thickness_coupling_k2_percent": 0.2, "largest_clamped_film_e31f_C_per_m2": 0.08, "largest_harvesting_figure_GPa": 0.08, "e_C_per_m2": {"e14": 0.07, "e36": 0.08}, "d_pC_per_N": {"d14": 1.9, "d36": 2.2}, "elastic_constants_GPa": {"C11": 80.1, "C12": 41.9, "C13": 41.9, "C33": 79.4, "C44": 37.7, "C66": 37.9}}, "ground_state": {"method": "r²SCAN+rVV10", "program": "dft", "energy_above_hull_meV_per_atom": 6, "magnetic_order": "none"}, "notes_on_the_results": {"notes": ["The longitudinal e is largest in size along (x, y, z) = (0.58, 0.58, 0.58), at +0.09 C/m². Of that, +0.72 comes from the electrons with the atoms held, and −0.63 from the atoms' shifts.", "A plate's most nearly longitudinal thickness vibration has a coupling k² of up to 0.1%, with the plate's normal along (x, y, z) = (0.58, 0.58, 0.58). Along it, the static permittivity with the cell held is 9.9, and the stiffness against stretching is 105 GPa. A shear thickness vibration's k² is up to 0.2%, with the normal along (x, y, z) = (0.71, 0.00, 0.71). Its motion is along (x, y, z) = (0.00, 1.00, 0.00), with an e of 0.08 C/m² in size and a stiffness at zero field of 37.8 GPa. The static permittivity along that normal is 9.8.", "In a film that its substrate holds in the plane, the transverse coefficient e₃₁,f, which is the charge on its faces for a stretch in the plane, is up to 0.08 C/m² in size, with the film's normal along c. With that normal, e₃₁,f is −0.08 C/m² for a stretch along (x, y, z) = (0.71, −0.71, 0.00), against +0.08 for one across that. Of the −0.08, −0.62 comes from the electrons with the atoms held, and +0.54 from the atoms' shifts, to which the vibration at 188 cm⁻¹ (82% Zn and 18% Te, by kinetic energy) gives +0.28. The harvesting figure e₃₁,f²/ε is up to 0.08 GPa, with the normal along c, where the film's relative permittivity is 9.8.", "In size, the largest longitudinal d is 1.1 pC/N, along (x, y, z) = (0.58, 0.58, 0.58). The largest voltage coefficient g of a plate with electrodes on its faces, which is d over the free crystal's permittivity, both along its normal, is 12.9 mV m/N, along (x, y, z) = (0.58, 0.58, 0.58). The largest shear coefficient of any cut is 2.2 pC/N in size, with the field along c, and the shear in the plane normal to the field. The crystal isn't polar, so an equal pressure on all sides gives no polarisation.", "No total e here reaches 0.1 C/m², and two programs' values can differ by 0.02 C/m², so e and the figures that follow from it are rough."]}, "run_times": {"this_property": ["r²SCAN+rVV10 finite-difference Γ-point phonons with their ground state (8 atoms, 75 k-points): 34 s on 16 vCPUs (AMD EPYC).", "r²SCAN DFPT permittivity and Born charges with their ground state (8 atoms, 75 k-points, 7×7×7 k-mesh for the density and further k-points of its own for the field's response): 2.1 min on 4 vCPUs (AMD EPYC).", "r²SCAN+rVV10 single point with Berry-phase polarisation, 5 runs (8 atoms, 5×5×5 k-mesh): 50 to 83 s each on 4 vCPUs (AMD EPYC), summing to 5.5 min.", "Together these used 39 vCPU-minutes."]}}